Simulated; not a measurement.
{"material": "amorphous La₀.₉Sr₀.₁O₁.₄₅ on Si", "family": "amorphous insulators on silicon, germanium and other cubic channels", "design": {"channel": "Si", "host": "La", "guest": "Sr", "share": 0.1, "nitrogen": 0}, "what": "one periodic stack of amorphous La₀.₉Sr₀.₁O₁.₄₅ and Si(001), with two interfaces", "formula": "La36Sr4O74Si88", "method": "A stack is periodic, with two abrupt interfaces on Si(001), and has no native oxide, interlayer, hydrogen or fixed charge. The insulator has just enough extra anions to take the electrons of the faces' cut bonds. The insulator was melted and quenched between the faces by the learned potential PET-MAD, with every mass set to 25 u, under restraints that keep the channel whole, its back bonds free of anions, the anions apart and the film unpolarised. Then r²SCAN relaxed it for up to about eight steps at one k-point, with the channel's inner planes held, and lined up the two sides by the potentials at their atoms. The insulator's edges are medians over 6 cells of the glass alone, which PET-MAD quenched and r²SCAN relaxed. They are from PBE0 with 1/ε∞ of exact exchange, in one snapshot of PET-MAD's zero-point and 300 K vibrations. The channel's edges are HSE06's at r²SCAN's lattice, with the valence edge raised as spin–orbit coupling raises r²SCAN's. The code is our DFT code, but for the channel's lattice and spin–orbit shift and the glass's ε∞, which are VASP's.", "check_against_measurements": {"summary": "This method failed its check, against internal photoemission from one group on 12 channels and photoemission from seven groups on silicon. Between channels, a change in the insulator's conduction edge over the channel's valence edge was 0.68 eV off (root mean square), where 0.5 was allowed and predicting no change gives 0.70. A change of insulator was 0.69 eV off for electrons, against 0.64, and 0.87 for holes, against 0.92. Without silica, both were about twice as far off as predicting no change. Against internal photoemission, the conduction edges of insulators other than silica lay 0.5 eV too low on silicon, on average, and 0.5 eV too high on germanium. Barriers for holes were 0.7 eV too high on average, and Al₂O₃'s and HfO₂'s on silicon 0.9 to 2.3 eV too high. Nine of the alloy channels weren't compared, SiGe among them. The channel's gap, which the barrier for electrons subtracts, is unchecked, as are the density, the permittivity and the bonds.", "properties": {}}, "caveats": ["The potential feels no long-range field, and it sets where the ions near the interface end up, and so the interface's dipole. Melting eight pairs again in r²SCAN moved their mean barriers by up to 0.7 eV, and the standard errors leave that out.", "A stack has a gap if r²SCAN gives it over 0.3 eV at its one k-point. The others are averaged in, and the mean is unsound if they are the majority.", "By our own rule, a cell is partly crystallised if its cations' strongest Bragg peak is over half a perfect crystal's. Glassy ones have 0.15 to 0.4 of it, and some lie between.", "The hybrid's gaps of these glasses can miss those of real films by about 2 eV either way. Silica's is 9.9 eV against a measured 8.9 (Afanas'ev and Stesmans, 2000)."], "against_photoemission": "This very pair wasn't compared. In the check's AlLaO₃ on Si, the insulator's conduction edge over the channel's valence edge is within 0.1 eV of one group's measured value, and the barrier for holes is 0.36 eV above what follows from that group's gap of the insulator. In the check's LaLuO₃ on Si, the insulator's conduction edge over the channel's valence edge is 0.12 eV below one group's measured value, and the barrier for holes is 0.21 eV above what follows from that group's gap of the insulator. In the check's LaScO₃ on Si, the insulator's conduction edge over the channel's valence edge is 0.18 eV below one group's measured value, and the barrier for holes is within 0.1 eV of what follows from that group's gap of the insulator. This design may miss by another amount.", "this_stack": {"electron_barrier_ev": 1.107, "hole_barrier_ev": 2.486, "r2scan_gap_at_one_k_point_ev": 1.205}, "mean_of_all_stacks": {"electron_barrier_ev": 1.346, "hole_barrier_ev": 2.245, "percent_with_a_gap": 90.0}, "partly_crystallised": false, "strongest_bragg_peak_of_the_cations": 0.307, "mean_atom_of_the_channel_faces": {"bonds_to_insulator_anions": 2.0, "bonds_to_insulator_cations": 0.0, "bonds_along_the_face": 0.0, "share_with_under_four_bonds": 0.0}, "largest_force_left_ev_angstrom": 0.106, "quench_ps": 13.8, "structure_from_learned_potential": {"lattice_angstrom": [[10.88, 0.0, 0.0], [0.0, 10.88, 0.0], [0.0, 0.0, 32.139]], "sites_fractional": [["Si", 0.0155, 0.0299, 0.4213], ["Si", 0.2332, 0.2347, 0.4256], ["Si", 0.0258, 0.5238, 0.4259], ["Si", 0.2409, 0.7232, 0.4269], ["Si", 0.517, 0.0264, 0.4242], ["Si", 0.7338, 0.2331, 0.422], ["Si", 0.5201, 0.5176, 0.4227], ["Si", 0.7334, 0.722, 0.4253], ["Si", 0.1292, 0.3797, 0.3831], ["Si", 0.376, 0.1298, 0.3812], ["Si", 0.1292, 0.8738, 0.3859], ["Si", 0.3772, 0.6241, 0.381], ["Si", 0.6265, 0.3756, 0.3806], ["Si", 0.8734, 0.1278, 0.3786], ["Si", 0.6255, 0.8736, 0.3856], ["Si", 0.8783, 0.6232, 0.3822], ["Si", 0.002, 0.2559, 0.3389], ["Si", 0.2504, 0.9987, 0.3403], ["Si", 0.0018, 0.7531, 0.3405], ["Si", 0.2524, 0.4997, 0.3387], ["Si", 0.4996, 0.2529, 0.3383], ["Si", 0.7479, 0.9961, 0.3394], ["Si", 0.5007, 0.7539, 0.3398], ["Si", 0.7535, 0.5, 0.3388], ["Si", 0.125, 0.125, 0.2962], ["Si", 0.375, 0.375, 0.2962], ["Si", 0.125, 0.625, 0.2962], ["Si", 0.375, 0.875, 0.2962], ["Si", 0.625, 0.125, 0.2962], ["Si", 0.875, 0.375, 0.2962], ["Si", 0.625, 0.625, 0.2962], ["Si", 0.875, 0.875, 0.2962], ["Si", 0.0, 0.0, 0.2539], ["Si", 0.25, 0.25, 0.2539], ["Si", 0.0, 0.5, 0.2539], ["Si", 0.25, 0.75, 0.2539], ["Si", 0.5, 0.0, 0.2539], ["Si", 0.75, 0.25, 0.2539], ["Si", 0.5, 0.5, 0.2539], ["Si", 0.75, 0.75, 0.2539], ["Si", 0.125, 0.375, 0.2116], ["Si", 0.375, 0.125, 0.2116], ["Si", 0.125, 0.875, 0.2116], ["Si", 0.375, 0.625, 0.2116], ["Si", 0.625, 0.375, 0.2116], ["Si", 0.875, 0.125, 0.2116], ["Si", 0.625, 0.875, 0.2116], ["Si", 0.875, 0.625, 0.2116], ["Si", 0.0, 0.25, 0.1693], ["Si", 0.25, 0.0, 0.1693], ["Si", 0.0, 0.75, 0.1693], ["Si", 0.25, 0.5, 0.1693], ["Si", 0.5, 0.25, 0.1693], ["Si", 0.75, 0.0, 0.1693], ["Si", 0.5, 0.75, 0.1693], ["Si", 0.75, 0.5, 0.1693], ["Si", 0.125, 0.125, 0.1269], ["Si", 0.375, 0.375, 0.1269], ["Si", 0.125, 0.625, 0.1269], ["Si", 0.375, 0.875, 0.1269], ["Si", 0.625, 0.125, 0.1269], ["Si", 0.875, 0.375, 0.1269], ["Si", 0.625, 0.625, 0.1269], ["Si", 0.875, 0.875, 0.1269], ["Si", 0.0017, 0.9981, 0.0836], ["Si", 0.2516, 0.2489, 0.0848], ["Si", 0.999, 0.5015, 0.0829], ["Si", 0.2501, 0.7505, 0.0834], ["Si", 0.4996, 0.0007, 0.0834], ["Si", 0.7483, 0.2517, 0.083], ["Si", 0.506, 0.4956, 0.0858], ["Si", 0.7524, 0.7474, 0.0846], ["Si", 0.1319, 0.3781, 0.0424], ["Si", 0.3748, 0.1265, 0.0402], ["Si", 0.1264, 0.874, 0.0384], ["Si", 0.3878, 0.6259, 0.0455], ["Si", 0.6243, 0.3764, 0.0387], ["Si", 0.8742, 0.1246, 0.0417], ["Si", 0.628, 0.8733, 0.0431], ["Si", 0.8707, 0.623, 0.0387], ["Si", 0.0199, 0.2356, 0.0027], ["Si", 0.2298, 0.0276, 0.9969], ["Si", 0.9757, 0.7682, 0.9971], ["Si", 0.2861, 0.4858, 0.0042], ["Si", 0.4782, 0.2688, 0.9969], ["Si", 0.766, 0.9781, 0.0002], ["Si", 0.5197, 0.7358, 0.0007], ["Si", 0.7213, 0.5247, 0.9941], ["O", 0.3766, 0.3773, 0.984], ["O", 0.2083, 0.0218, 0.6203], ["La", 0.1748, 0.0823, 0.6932], ["La", 0.9752, 0.2532, 0.4981], ["O", 0.9222, 0.3954, 0.5499], ["O", 0.3954, 0.8256, 0.557], ["La", 0.4504, 0.2969, 0.6934], ["Sr", 0.0251, 0.6657, 0.8329], ["La", 0.7097, 0.5303, 0.8716], ["La", 0.7674, 0.5148, 0.5131], ["La", 0.0641, 0.4805, 0.9283], ["O", 0.7927, 0.9724, 0.5615], ["La", 0.6513, 0.1394, 0.8205], ["O", 0.9546, 0.0163, 0.467], ["O", 0.0962, 0.8276, 0.6897], ["O", 0.7113, 0.0223, 0.9554], ["O", 0.7633, 0.4665, 0.9501], ["O", 0.5379, 0.9791, 0.7834], ["O", 0.3672, 0.9611, 0.6964], ["O", 0.4516, 0.8038, 0.9628], ["O", 0.8735, 0.8778, 0.9842], ["La", 0.2895, 0.9309, 0.5123], ["O", 0.2808, 0.2272, 0.7359], ["O", 0.4408, 0.13, 0.8618], ["La", 0.4248, 0.9358, 0.6214], ["La", 0.3214, 0.1205, 0.7986], ["La", 0.2412, 0.7665, 0.9335], ["O", 0.9399, 0.403, 0.6951], ["O", 0.1878, 0.3184, 0.9027], ["O", 0.6732, 0.7906, 0.7267], ["O", 0.599, 0.8442, 0.6449], ["O", 0.3128, 0.7571, 0.4698], ["O", 0.0344, 0.4673, 0.788], ["La", 0.2299, 0.44, 0.7643], ["La", 0.4946, 0.9813, 0.9114], ["La", 0.9396, 0.3197, 0.8273], ["O", 0.8057, 0.7268, 0.8603], ["O", 0.3774, 0.5058, 0.7114], ["O", 0.4487, 0.0108, 0.4686], ["La", 0.6015, 0.2713, 0.5987], ["Sr", 0.8628, 0.5488, 0.7465], ["La", 0.1071, 0.1258, 0.9013], ["O", 0.5778, 0.6403, 0.8105], ["O", 0.6223, 0.1349, 0.4364], ["O", 0.5992, 0.2052, 0.7416], ["O", 0.4175, 0.1514, 0.5557], ["O", 0.3682, 0.3569, 0.8127], ["O", 0.6702, 0.4615, 0.7145], ["La", 0.4841, 0.2513, 0.4921], ["Sr", 0.5655, 0.4355, 0.7797], ["O", 0.6646, 0.298, 0.874], ["O", 0.7981, 0.7522, 0.4689], ["La", 0.9108, 0.4722, 0.6281], ["O", 0.5114, 0.4295, 0.6354], ["O", 0.5238, 0.2158, 0.9522], ["O", 0.0203, 0.7209, 0.9517], ["O", 0.4917, 0.5202, 0.8832], ["Sr", 0.0878, 0.5713, 0.5343], ["La", 0.9093, 0.0807, 0.6079], ["O", 0.2565, 0.2921, 0.6469], ["La", 0.378, 0.6578, 0.8427], ["O", 0.0935, 0.5774, 0.6153], ["O", 0.6751, 0.966, 0.8633], ["O", 0.5258, 0.1314, 0.6506], ["La", 0.758, 0.24, 0.9337], ["La", 0.9194, 0.8636, 0.515], ["La", 0.5694, 0.9892, 0.7129], ["O", 0.6281, 0.6163, 0.4392], ["O", 0.2692, 0.2674, 0.4735], ["O", 0.9323, 0.0665, 0.689], ["O", 0.3201, 0.7316, 0.6496], ["La", 0.8496, 0.8967, 0.9009], ["La", 0.8843, 0.8432, 0.6962], ["O", 0.7842, 0.2888, 0.4653], ["O", 0.1254, 0.1521, 0.8282], ["O", 0.1862, 0.9788, 0.7598], ["O", 0.7962, 0.6434, 0.654], ["La", 0.1258, 0.7974, 0.6155], ["O", 0.8494, 0.1444, 0.786], ["O", 0.1206, 0.1347, 0.4334], ["O", 0.7957, 0.2589, 0.633], ["O", 0.3, 0.4979, 0.5602], ["O", 0.1185, 0.8165, 0.5388], ["O", 0.4653, 0.4658, 0.4662], ["O", 0.9255, 0.8702, 0.6245], ["O", 0.1288, 0.6281, 0.4416], ["La", 0.2351, 0.2134, 0.5831], ["O", 0.7712, 0.4304, 0.8042], ["O", 0.0316, 0.9085, 0.8647], ["O", 0.6112, 0.358, 0.5343], ["O", 0.9681, 0.2901, 0.9593], ["O", 0.9108, 0.795, 0.7709], ["La", 0.0045, 0.9893, 0.798], ["O", 0.8975, 0.1338, 0.89], ["La", 0.2679, 0.7818, 0.7243], ["La", 0.436, 0.6185, 0.5251], ["La", 0.7372, 0.7736, 0.5931], ["O", 0.8838, 0.6637, 0.5505], ["O", 0.2685, 0.9948, 0.9489], ["La", 0.4076, 0.3343, 0.8902], ["O", 0.0488, 0.144, 0.5545], ["O", 0.6229, 0.6361, 0.9831], ["O", 0.3733, 0.8396, 0.8796], ["O", 0.9305, 0.4778, 0.8754], ["O", 0.6245, 0.6309, 0.5516], ["O", 0.1179, 0.1278, 0.9869], ["O", 0.2446, 0.6536, 0.7834], ["La", 0.8091, 0.248, 0.7101], ["La", 0.5924, 0.6213, 0.681], ["O", 0.9796, 0.4694, 0.4702], ["La", 0.2979, 0.5153, 0.634], ["La", 0.6875, 0.8098, 0.8016], ["O", 0.2364, 0.5656, 0.9657], ["O", 0.1893, 0.6277, 0.8828]]}, "structure_after_r2scan": {"lattice_angstrom": [[10.88, 0.0, 0.0], [0.0, 10.88, 0.0], [0.0, 0.0, 32.139]], "sites_fractional": [["Si", 0.0147, 0.0304, 0.4213], ["Si", 0.2328, 0.2334, 0.4245], ["Si", 0.0211, 0.5185, 0.4244], ["Si", 0.2366, 0.7176, 0.4266], ["Si", 0.5118, 0.0219, 0.4233], ["Si", 0.7264, 0.2317, 0.4218], ["Si", 0.5168, 0.5158, 0.422], ["Si", 0.733, 0.7174, 0.4233], ["Si", 0.1281, 0.3771, 0.3823], ["Si", 0.3738, 0.1267, 0.3803], ["Si", 0.1273, 0.8727, 0.3864], ["Si", 0.3746, 0.6231, 0.3806], ["Si", 0.6224, 0.3735, 0.3798], ["Si", 0.8719, 0.1282, 0.3791], ["Si", 0.6245, 0.8718, 0.3854], ["Si", 0.8769, 0.6202, 0.3806], ["Si", 0.0006, 0.2542, 0.3385], ["Si", 0.2481, 0.9969, 0.3398], ["Si", 0.0015, 0.7517, 0.34], ["Si", 0.251, 0.4986, 0.3382], ["Si", 0.4975, 0.2502, 0.3376], ["Si", 0.7469, 0.9959, 0.3394], ["Si", 0.4999, 0.7525, 0.3395], ["Si", 0.751, 0.4977, 0.3381], ["Si", 0.125, 0.125, 0.2962], ["Si", 0.375, 0.375, 0.2962], ["Si", 0.125, 0.625, 0.2962], ["Si", 0.375, 0.875, 0.2962], ["Si", 0.625, 0.125, 0.2962], ["Si", 0.875, 0.375, 0.2962], ["Si", 0.625, 0.625, 0.2962], ["Si", 0.875, 0.875, 0.2962], ["Si", 0.0, 0.0, 0.2539], ["Si", 0.25, 0.25, 0.2539], ["Si", 0.0, 0.5, 0.2539], ["Si", 0.25, 0.75, 0.2539], ["Si", 0.5, 0.0, 0.2539], ["Si", 0.75, 0.25, 0.2539], ["Si", 0.5, 0.5, 0.2539], ["Si", 0.75, 0.75, 0.2539], ["Si", 0.125, 0.375, 0.2116], ["Si", 0.375, 0.125, 0.2116], ["Si", 0.125, 0.875, 0.2116], ["Si", 0.375, 0.625, 0.2116], ["Si", 0.625, 0.375, 0.2116], ["Si", 0.875, 0.125, 0.2116], ["Si", 0.625, 0.875, 0.2116], ["Si", 0.875, 0.625, 0.2116], ["Si", 0.0, 0.25, 0.1693], ["Si", 0.25, 0.0, 0.1693], ["Si", 0.0, 0.75, 0.1693], ["Si", 0.25, 0.5, 0.1693], ["Si", 0.5, 0.25, 0.1693], ["Si", 0.75, 0.0, 0.1693], ["Si", 0.5, 0.75, 0.1693], ["Si", 0.75, 0.5, 0.1693], ["Si", 0.125, 0.125, 0.1269], ["Si", 0.375, 0.375, 0.1269], ["Si", 0.125, 0.625, 0.1269], ["Si", 0.375, 0.875, 0.1269], ["Si", 0.625, 0.125, 0.1269], ["Si", 0.875, 0.375, 0.1269], ["Si", 0.625, 0.625, 0.1269], ["Si", 0.875, 0.875, 0.1269], ["Si", 0.0013, 0.9982, 0.0839], ["Si", 0.2511, 0.2497, 0.0849], ["Si", 0.9987, 0.5014, 0.0833], ["Si", 0.2499, 0.7505, 0.0837], ["Si", 0.4984, 0.0016, 0.0837], ["Si", 0.7475, 0.2523, 0.0835], ["Si", 0.5053, 0.4961, 0.086], ["Si", 0.751, 0.7482, 0.0849], ["Si", 0.1305, 0.3786, 0.0426], ["Si", 0.3752, 0.1283, 0.0403], ["Si", 0.1258, 0.8736, 0.0387], ["Si", 0.3866, 0.6263, 0.046], ["Si", 0.6234, 0.3764, 0.0391], ["Si", 0.8722, 0.1247, 0.0426], ["Si", 0.6242, 0.873, 0.0436], ["Si", 0.869, 0.6222, 0.0396], ["Si", 0.0173, 0.2352, 0.0035], ["Si", 0.2289, 0.0286, 0.998], ["Si", 0.9722, 0.7685, 0.9986], ["Si", 0.2842, 0.4878, 0.0044], ["Si", 0.4768, 0.2717, 0.9966], ["Si", 0.7629, 0.9792, 0.0015], ["Si", 0.5179, 0.7346, 0.0006], ["Si", 0.7204, 0.5246, 0.995], ["O", 0.3756, 0.3807, 0.9841], ["O", 0.1823, 0.0203, 0.6227], ["La", 0.1731, 0.103, 0.6918], ["La", 0.9621, 0.2491, 0.4977], ["O", 0.9044, 0.3938, 0.5482], ["O", 0.3863, 0.8114, 0.557], ["La", 0.457, 0.3037, 0.6969], ["Sr", 0.0186, 0.6632, 0.8337], ["La", 0.7079, 0.5378, 0.8745], ["La", 0.7547, 0.5172, 0.512], ["La", 0.0607, 0.4821, 0.9299], ["O", 0.8007, 0.9703, 0.5609], ["La", 0.6439, 0.1348, 0.8192], ["O", 0.9522, 0.0162, 0.4668], ["O", 0.051, 0.7523, 0.6949], ["O", 0.7092, 0.0233, 0.9564], ["O", 0.7637, 0.4662, 0.9511], ["O", 0.5256, 0.973, 0.7835], ["O", 0.3506, 0.9474, 0.6985], ["O", 0.4487, 0.8024, 0.9629], ["O", 0.8704, 0.8786, 0.986], ["La", 0.2846, 0.9195, 0.5125], ["O", 0.2871, 0.2284, 0.7385], ["O", 0.4375, 0.1297, 0.8619], ["La", 0.39, 0.9165, 0.6234], ["La", 0.3199, 0.11, 0.7983], ["La", 0.2311, 0.7718, 0.9325], ["O", 0.9254, 0.3985, 0.693], ["O", 0.1865, 0.3227, 0.9049], ["O", 0.678, 0.7923, 0.7269], ["O", 0.5693, 0.8296, 0.6454], ["O", 0.3058, 0.7442, 0.4707], ["O", 0.0316, 0.4677, 0.7862], ["La", 0.2295, 0.4388, 0.7669], ["La", 0.491, 0.9808, 0.912], ["La", 0.9261, 0.3283, 0.8267], ["O", 0.8016, 0.7303, 0.8638], ["O", 0.3577, 0.5118, 0.7103], ["O", 0.4426, 0.0038, 0.4674], ["La", 0.5847, 0.2611, 0.5994], ["Sr", 0.8689, 0.5547, 0.7417], ["La", 0.1082, 0.1286, 0.9028], ["O", 0.5716, 0.6439, 0.813], ["O", 0.6176, 0.13, 0.4354], ["O", 0.5978, 0.1971, 0.7434], ["O", 0.4147, 0.1513, 0.5546], ["O", 0.3708, 0.3647, 0.8148], ["O", 0.6533, 0.4542, 0.7157], ["La", 0.4839, 0.2484, 0.4921], ["Sr", 0.5721, 0.4395, 0.7843], ["O", 0.6809, 0.3006, 0.869], ["O", 0.7977, 0.7404, 0.4675], ["La", 0.8892, 0.4597, 0.6242], ["O", 0.4938, 0.4235, 0.6358], ["O", 0.5232, 0.2192, 0.9518], ["O", 0.0135, 0.7215, 0.9529], ["O", 0.4916, 0.5179, 0.8849], ["Sr", 0.0768, 0.5617, 0.5343], ["La", 0.9157, 0.0777, 0.6086], ["O", 0.2345, 0.2883, 0.6488], ["La", 0.3738, 0.6552, 0.8444], ["O", 0.0754, 0.5618, 0.613], ["O", 0.6731, 0.9674, 0.8639], ["O", 0.5014, 0.1308, 0.6539], ["La", 0.7579, 0.2393, 0.9316], ["La", 0.9136, 0.8573, 0.5136], ["La", 0.5518, 0.9825, 0.7123], ["O", 0.6284, 0.6117, 0.4362], ["O", 0.2743, 0.2699, 0.4712], ["O", 0.9438, 0.0766, 0.69], ["O", 0.2822, 0.7323, 0.6478], ["La", 0.8508, 0.8984, 0.903], ["La", 0.8815, 0.8655, 0.7052], ["O", 0.7661, 0.289, 0.4664], ["O", 0.1318, 0.1533, 0.8298], ["O", 0.1641, 0.9755, 0.7584], ["O", 0.7592, 0.6176, 0.644], ["La", 0.0848, 0.7761, 0.6176], ["O", 0.8454, 0.1481, 0.7857], ["O", 0.1199, 0.1346, 0.4337], ["O", 0.7839, 0.243, 0.6323], ["O", 0.2839, 0.4685, 0.5627], ["O", 0.1079, 0.8112, 0.5405], ["O", 0.4658, 0.4664, 0.4663], ["O", 0.8972, 0.8711, 0.6322], ["O", 0.1225, 0.6241, 0.4399], ["La", 0.2338, 0.2234, 0.5819], ["O", 0.7774, 0.4598, 0.8037], ["O", 0.0405, 0.9109, 0.872], ["O", 0.5963, 0.362, 0.5368], ["O", 0.965, 0.2881, 0.9599], ["O", 0.9024, 0.8108, 0.7787], ["La", 0.001, 0.9963, 0.8042], ["O", 0.8988, 0.13, 0.8903], ["La", 0.2372, 0.7749, 0.7256], ["La", 0.4229, 0.601, 0.5285], ["La", 0.7185, 0.7751, 0.5934], ["O", 0.8746, 0.6652, 0.5523], ["O", 0.2688, 0.9978, 0.95], ["La", 0.4006, 0.3351, 0.8901], ["O", 0.0489, 0.1565, 0.5538], ["O", 0.6227, 0.6361, 0.9834], ["O", 0.3699, 0.8393, 0.8801], ["O", 0.9283, 0.4792, 0.8767], ["O", 0.6129, 0.6355, 0.5479], ["O", 0.1156, 0.1271, 0.9881], ["O", 0.2404, 0.6543, 0.7858], ["La", 0.8046, 0.2428, 0.7101], ["La", 0.5805, 0.6193, 0.6814], ["O", 0.9739, 0.4632, 0.4686], ["La", 0.277, 0.5078, 0.6375], ["La", 0.6828, 0.8101, 0.8034], ["O", 0.2316, 0.571, 0.9672], ["O", 0.1831, 0.627, 0.8838]]}, "definitions": "The barrier for holes is the channel's valence edge less the insulator's, and that for electrons is the insulator's conduction edge less the channel's. By our own rule, the glass's valence edge passes over one filled level for every 20 anions, which in oxides usually puts it 0.2 to 0.7 eV under the highest, and with nitrogen can put it further. Its conduction edge passes over up to as many empty levels that are spread over fewer than ten atoms.", "run_times": ["r²SCAN and HSE06 on the channel's crystal in our DFT code (8 atoms): 26 s on 16 vCPUs (Intel Xeon).", "melt, quench and vibrations of the glass with PET-MAD, 6 runs (93 atoms): 1,514 to 1,642 s each on 4 vCPUs (AMD EPYC).", "r²SCAN relaxation of the glass in our DFT code, 6 runs (93 atoms): 165 to 1,077 s each on 16 vCPUs (AMD EPYC, Intel Xeon).", "levels of the glass in our DFT code, once with HSE06 and twice with dielectric-dependent PBE0, 6 runs (93 atoms): 235 to 712 s each on 16 vCPUs (AMD EPYC, Intel Xeon).", "melt and quench of the insulator on the channel with PET-MAD, 10 runs (202 atoms): 482 to 1,127 s each on 16 vCPUs (AMD EPYC, Intel Xeon).", "r²SCAN relaxation of the stack in our DFT code, 10 runs (202 atoms): 127 to 354 s each on 16 vCPUs (AMD EPYC, Intel Xeon)."]}